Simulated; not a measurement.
{"formula": "KTlCu2F6", "space_group": "Fm-3m", "property": "band gap", "method": {"name": "HSE06, without phonons or spin–orbit coupling", "program": "The DFT code, with its own PAW data", "known_error": "In our tests on 44 magnetic insulators of 3d metals, HSE06 missed the measured gap, mostly an edge of absorption, by 0.7 eV on average, and was usually too wide."}, "notes": ["Spin–orbit coupling, which is left out, may narrow this gap.", "In our tests on 202 insulators with thallium, it took 0.15 eV off the gap in the median, and up to 1.0.", "HSE06 with spin–orbit coupling isn't set up here for magnets.", "The remaining notes are on the crystal's structure and ground state.", "Without a U, r²SCAN can turn an insulating oxide or halide with moments into a metal.", "r²SCAN can give a metal moments that are too large, or that the real one lacks, and can choose the wrong order."], "caution": "The crystal's structure or ground state is in some doubt; see the notes after the results.", "structure": {"cell": {"a": 8.102}, "sites": [["K", "4a", 0, 0, 0], ["Tl", "4b", 0.5, 0.5, 0.5], ["Cu", "8c", 0.25, 0.25, 0.25], ["F", "24d", 0, 0.25, 0.25]], "relaxed_in": "r²SCAN", "starting_structure": "a calculated one, made by putting other elements into a structure from the Materials Project or the Crystallography Open Database and relaxing it with the learned potential PET-OMat"}, "values": {"band_gap_eV": 2.37, "gap_type": null, "least_direct_gap_eV": null, "band_gap_with_spin_orbit_eV": null, "sizes_of_the_largest_moments_within_atomic_spheres_μB": {"Cu": 0.88}}, "ground_state": {"method": "r²SCAN", "program": "dft", "energy_above_hull_meV_per_atom": 31, "band_gap_eV": 0.0, "band_gap_with_spin_orbit_eV": 0.0, "magnetic_order": "ferromagnetic"}, "notes_on_the_results": {"notes": ["By itself the majority spin has a gap of 6.06 eV, and the minority spin one of 2.37.", "The band edges were sought over the whole zone, but the least direct gap wasn't.", "HSE06's state is the lowest that the DFT code found in a search among other orbitals, spin states and valences, in the ground state's cell and magnetic order.", "It lies 113 meV per atom below the state that HSE06 reaches without a search, which over the whole zone has no gap, or one under 0.05 eV.", "Its electrons have less symmetry than the structure, which wasn't relaxed in that state.", "A distortion would probably widen the gap.", "The search can miss a lower state, and doesn't try orders of the charges or orbitals that need a larger cell.", "The gap is from a k-mesh of 125 points, and changes by under 1% on one of 343.", "The structure was relaxed as a metal's, since r²SCAN leaves it no gap.", "The remaining notes are on the crystal's structure and ground state.", "The Cu ions lie on a symmetry axis and, by a rough count from the net moment, may have their d level partly filled, and no run started from a Jahn–Teller distortion that alternates from ion to ion. So r²SCAN could have missed a gap that needs such a distortion, or an order of the orbitals or charges."]}, "run_times": {"this_property": ["HSE06 single point (10 atoms, 5×5×5 k-mesh, spin-polarised): 90 s on 16 vCPUs (Intel Xeon).", "HSE06 search for a lower state of the electrons (10 atoms, 5×5×5 k-mesh, spin-polarised): 15 min on 16 vCPUs (Intel Xeon).", "HSE06 single point with a search for the band edges (10 atoms, 5×5×5 k-mesh, spin-polarised): 2.2 min on 16 vCPUs (Intel Xeon).", "HSE06 single point with a search for the band edges, on a denser k-mesh (10 atoms, 7×7×7 k-mesh, spin-polarised): 5.0 min on 16 vCPUs (Intel Xeon).", "HSE06 single point, repeated for the band edges of the state without a search (10 atoms, 5×5×5 k-mesh, spin-polarised): 19 s on 16 vCPUs (Intel Xeon).", "HSE06 single point for the band edges of the state without a search (10 atoms, 5×5×5 k-mesh, spin-polarised): 28 s on 16 vCPUs (Intel Xeon).", "Together these used 6.5 vCPU-hours."]}}